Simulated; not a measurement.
{"formula": "Mg2CdBr6·12H2O", "space_group": "R-3", "property": "orbital make-up of the electronic states", "method": {"name": "r²SCAN+rVV10, with Löwdin's projections of the states", "program": "our DFT code", "known_error": "In our tests on 61 crystals, our DFT code and VASP agreed within 0.05 eV on a centre and 1 point on a share nine times in ten, but another choice of orbitals often changes a share by 10 to 60% of itself, and typically moves a centre by 0.1 eV, or by 0.3 for an early metal's d and 0.7 for a metal's p."}, "notes": ["Our DFT code projects the states on free atoms' orbitals, made orthogonal by Löwdin's method, and our own script averages over energy, so counts and shares are approximate.", "A shell's centre is the mean energy of the middle 80% of its filled states, over all its element's atoms, and its marks are the means around their 10% and 90% points. Its count includes its share of the bonds, so a formally empty shell has one too.", "What a shell has below the lowest energy that is counted, as in the 2s bands of N, O and F, is left out, so its count can be short.", "In our tests against measurement (in arXiv:1505.05245 and arXiv:2007.11150), r²SCAN put the d states of Zn and Cd 1.6 to 3.2 eV too high.", "Energies are from the valence-band top, and states are counted down to −12 eV, or −17 for Cd 4d. A shell may have gaps between its marks, so its centre is a mean and needn't be a level. Weight in a distant band can pull a mark far out, and the centre too.", "The shares of the highest filled and the lowest empty state are means over any states that are degenerate with them. Those within 0.3 eV can differ, since a flatter band nearby can outweigh that state.", "These states are calculated without spin–orbit coupling, which would split Br 4p.", "The remaining notes are on the crystal's structure and ground state.", "In a crystal of molecules, the gap in r²SCAN+rVV10 was typically 35 to 45% narrower than by G₀W₀ in our tests."], "caution": "Some of these results are doubtful; see the notes after them.", "structure": {"cell": {"a": 10.227, "c": 17.784}, "sites": [["Mg", "6c", 0, 0, 0.323], ["Cd", "3a", 0, 0, 0], ["O", "18f", 0.0673, 0.1912, 0.3861], ["O", "18f", 0.07, 0.1874, 0.7437], ["H", "18f", -0.0022, 0.7799, 0.588], ["H", "18f", 0.0315, 0.1805, 0.7947], ["H", "18f", 0.0536, 0.5546, 0.4084], ["H", "18f", 0.0872, 0.8292, 0.4011], ["Br", "18f", 0.0757, 0.8273, 0.0926]], "relaxed_in": "r²SCAN+rVV10", "starting_structure": "a calculated one from the Materials Project"}, "values": {"filled_shells": {"Cd 4d": {"electrons_per_atom": 10.0, "centre_eV": -6.54, "lower_mark_eV": -6.6, "upper_mark_eV": -6.5}, "O 2p": {"electrons_per_atom": 5.1, "centre_eV": -4.25, "lower_mark_eV": -7.7, "upper_mark_eV": -1.5}, "H 1s": {"electrons_per_atom": 0.4, "centre_eV": -7.11, "lower_mark_eV": -7.9, "upper_mark_eV": -3.3}, "Br 4p": {"electrons_per_atom": 5.6, "centre_eV": -0.69, "lower_mark_eV": -2.0, "upper_mark_eV": -0.1}}, "shares_within_0.3_eV_of_the_valence_band_top_percent": {"Br 4p": 92, "O 2p": 5, "Cd 4d": 1, "H 1s": 1, "the rest": 1}, "shares_within_0.3_eV_of_the_conduction_band_bottom_percent": {"H 1s": 17, "Br 4p": 16, "O 2p": 2, "the rest": 65}, "shares_of_the_highest_filled_state_percent": {"Br 4p": 93, "Cd 4d": 4, "O 2p": 2, "the rest": 1}, "shares_of_the_lowest_empty_state_percent": {"H 1s": 22, "Br 4p": 12, "O 2p": 1, "the rest": 65}}, "ground_state": {"method": "r²SCAN+rVV10", "program": "our DFT code", "energy_above_hull_meV_per_atom": 0, "magnetic_order": "none"}, "notes_on_the_results": {"notes": ["The rest of the states lies in shells that aren't named, such as most elements' outer s, or in no orbital, as between the atoms. At the conduction-band bottom it is so large that the named shells are a poor description. Most metals' empty p shells aren't projected on, so their neighbours' counts and shares take in part of that weight."]}, "run_times": {"this_property": ["Our DFT code, r²SCAN+rVV10 single point with density of states (45 atoms, 4×4×4 k-mesh, 7×7×7 k-mesh for the density of states): 38 s on 16 vCPUs (AMD EPYC)."]}}